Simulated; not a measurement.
{"film": "amorphous In–Ga–Zn oxide (In:Ga:Zn = 1:3:2)", "defect": "an oxygen vacancy", "method": "Plane-wave PAW DFT in VASP 6.6.1, with the potentials In_d, Ga_d_GW, Zn, O and H, at 450 eV, in a periodic amorphous cell of about 72 metal atoms, made self-consistent at the one k-point (¼, ¼, ¼). Each run begins with a rough one in PBEsol, which in a charged cell gives a BRMIX warning, as it starts from neutral atoms. Every run is a single point at a structure that r²SCAN relaxed in our DFT code, in a cell that a learned potential had quenched. A defect's structure is a minimum from a search about one site. It needn't be the lowest there, nor its charge the stable one. The cell has one defect for about 100 O, and a uniform background cancels any charge. Its O are matched to the perfect film's by the least movement, which also names any vacant site, and a distance from the defect is from the nearest of that site and its H. The O K edge is the absorption of X-rays by one O's 1s electron, in the dipole approximation, as the mean of three polarisations. The cell is made self-consistent, without spin, with a whole 1s electron or half of one taken from that O and from the cell, in the meta-GGA r²SCAN or LAK. With that density held, the empty levels are found at four special k-points. A line's energy is its level, plus the cost in total energy of the whole hole in the same functional, plus one constant for each method, which puts crystalline ZnO's highest peak at 537.6 eV, the median of seven published spectra, which span 1.1 eV. Lines are Gaussians, 1 eV wide at half height, and there are no vibrations or excitations of a second electron. Everything is for 528 to 548 eV. The edge is where the cross-section first reaches 0.25 Mb, the mean energy is weighted by it, and a peak is a maximum that stands out by 3% of the highest. An initial-state shift is the depth of r²SCAN's 1s level with no hole, less the mean in the perfect cell. For that, the levels of the half of the atoms that lie furthest from the defect are aligned with the perfect cell's. The O is the hydroxyl's, or at a vacancy the one within 4 Å whose level the vacancy changes most, up or down. It's compared with the O at the same site of the perfect film. A film's spectrum would be the mean over all its O. In, Ga and Zn count as bonded to O within 2.65, 2.35 and 2.5 Å, and to H within 2.45, 2.2 and 2.25, and H to O within 1.3.", "film's_making": "The film is modelled by 8 cubic, periodic and stoichiometric cells of 168 atoms, with no surface and no hydrogen of their own. A learned potential cooled each from a melt, at 10 K/ps from 1,900 to 700 K, at no pressure. r²SCAN relaxed the cells to zero pressure, though a cube keeps a shear stress of about 1 GPa, and aged them: it put a vacancy (neutral, and +2) or a proton at each O, or a hydride beside each metal atom, relaxed, undid that and relaxed again, and kept any form that was over 0.04 eV lower with no O–O or metal–metal bond. A wider search can still find lower ones. A sputtered or ALD film isn't made so, and its structure may differ.", "known_errors": "At three sites in r²SCAN with a whole hole, a 3×3×3 mesh in place of the four k-points changed the cross-section by 1% on average, and moved the edge and peaks by at most 0.1 eV, though a faint peak can come or go. No larger cell was tried, and no second code has repeated a spectrum.", "lab_check": "Six measured peaks of crystalline β-Ga₂O₃, In₂O₃ and Mg(OH)₂ were compared with our nearest ones. On the scale that we had fixed beforehand, from the highest peaks of ZnO and MgO, r²SCAN's with a whole hole were 1.0 eV off on average, or 30% of the peaks' spacing, which misses our bar of 15%. That matched different peaks of MgO, so after seeing the spectra we set the scale here on ZnO alone. On it the miss is 0.5 eV (15%) with a whole hole in either functional, which is no fresh test. Half a hole does as well on the oxides, but gives no separate first peak in the hydroxide. The heights weren't checked, and we found no measured spectrum of a film like these or of a defect.", "series": "O K edges: oxygen vacancies in amorphous In–Ga–Zn oxide (In:Ga:Zn = 1:3:2)", "cell": {"name": "cell 7, site 116", "atoms_with_no_defect": "In12 Ga36 Zn24 O96", "side_Å": 12.93, "film's_density_g/cm³": 5.48}, "charge": "0", "metals_about_the_vacant_site_in_the_perfect_film": "In2Zn2", "atoms_within_4_Å_of_the_defect_or_described_below,_by_their_numbers_in_this_cell,_xyz_in_Å": "the vacant site: 0.00 0.00 0.00; Zn 63: 0.58 -1.28 0.00; In 4: -1.52 0.17 -0.94; Zn 55: 0.95 1.92 -0.79; O 114: 1.26 -1.07 1.85; O 101: 1.80 1.89 1.01; O 85: -0.67 2.10 -1.74; O 107: -0.80 1.80 2.29; O 89: -0.34 -3.03 0.47; O 83: 2.70 -1.44 -0.51; In 2: -0.18 -0.02 3.13; O 153: 1.92 0.67 -2.39; O 98: -2.93 1.27 0.27; Zn 57: 3.14 0.16 0.74; O 74: -2.68 -1.80 -0.91; Ga 17: 0.63 2.98 2.00; Ga 18: -1.54 -3.25 -0.92; O 134: -1.54 -1.52 3.13; Ga 41: -2.64 2.04 1.92", "O": "atom 101", "is": "the most changed O within 4 Å", "neighbours_(and_how_many_O_each_metal_has)": "Ga at 1.88 Å (4 O), Zn at 1.99 Å (4 O), Zn at 2.08 Å (5 O), Zn at 2.20 Å (4 O)", "from_the_defect_Å": 2.79, "in_the_perfect_film": "Ga at 1.87 Å (4 O), Zn at 2.02 Å (5 O), Zn at 2.04 Å (4 O)", "moved_from_there_Å": 0.3, "initial-state_shift_in_r²SCAN_eV": 0.43, "of_which_the_change_from_the_perfect_film_eV": 0.47, "absorption_in_the_perfect_film": {"cross-section_in_Mb_at_every_0.5_eV_from_528_eV": {"r²SCAN, whole hole": "0.00 0.00 0.00 0.00 0.00 0.01 0.03 0.10 0.26 0.53 0.87 1.14 1.33 1.16 0.77 0.60 0.61 0.65 0.73 0.71 0.60 0.55 0.59 0.60 0.50 0.45 0.51 0.56 0.51 0.43 0.39 0.41 0.44 0.45 0.41 0.40 0.41 0.43 0.45 0.45 0.41", "r²SCAN, half a hole": "0.00 0.00 0.00 0.00 0.00 0.02 0.06 0.14 0.27 0.46 0.68 1.02 1.38 1.35 0.98 0.76 0.69 0.78 0.93 0.90 0.77 0.72 0.73 0.66 0.54 0.52 0.62 0.70 0.65 0.56 0.51 0.53 0.54 0.51 0.49 0.48 0.50 0.52 0.52 0.50 0.47", "LAK, whole hole": "0.00 0.00 0.00 0.00 0.00 0.01 0.04 0.12 0.30 0.59 0.93 1.19 1.27 0.97 0.64 0.58 0.64 0.67 0.69 0.65 0.55 0.51 0.56 0.56 0.47 0.44 0.50 0.54 0.51 0.43 0.40 0.41 0.44 0.44 0.42 0.41 0.40 0.42 0.44 0.43 0.39"}, "peaks_in_eV_(and_Mb)": {"r²SCAN, whole hole": "534.0 (1.34), 537.2 (0.74), 539.3 (0.61), 541.5 (0.56), 544.3 (0.46), 547.1 (0.46)", "r²SCAN, half a hole": "534.2 (1.43), 537.1 (0.95), 541.5 (0.71), 546.7 (0.53)", "LAK, whole hole": "533.8 (1.28), 537.0 (0.69), 539.2 (0.57), 541.5 (0.54), 544.3 (0.44), 547.0 (0.44)"}, "edge_eV": {"r²SCAN, whole hole": 531.98, "r²SCAN, half a hole": 531.93, "LAK, whole hole": 531.88}, "mean_energy_eV": {"r²SCAN, whole hole": 538.69, "r²SCAN, half a hole": 538.93, "LAK, whole hole": 538.67}}, "absorption_with_the_defect": {"cross-section_in_Mb_at_every_0.5_eV_from_528_eV": {"r²SCAN, whole hole": "0.00 0.00 0.00 0.00 0.00 0.00 0.01 0.06 0.20 0.43 0.84 1.17 1.22 1.18 1.05 0.81 0.67 0.61 0.61 0.70 0.72 0.61 0.52 0.49 0.46 0.44 0.47 0.49 0.49 0.45 0.43 0.44 0.43 0.46 0.48 0.45 0.40 0.41 0.47 0.51 0.48", "r²SCAN, half a hole": "0.00 0.00 0.00 0.00 0.00 0.00 0.03 0.11 0.24 0.44 0.69 0.91 1.17 1.37 1.31 1.01 0.77 0.68 0.79 0.97 0.92 0.76 0.69 0.63 0.54 0.52 0.55 0.58 0.57 0.55 0.58 0.55 0.53 0.55 0.53 0.49 0.48 0.53 0.58 0.57 0.53", "LAK, whole hole": "0.00 0.00 0.00 0.00 0.00 0.00 0.02 0.08 0.22 0.50 0.94 1.17 1.15 1.09 0.94 0.73 0.65 0.63 0.62 0.66 0.66 0.56 0.48 0.47 0.45 0.44 0.46 0.47 0.47 0.43 0.42 0.44 0.43 0.46 0.48 0.44 0.40 0.41 0.47 0.49 0.45"}, "peaks_in_eV_(and_Mb)": {"r²SCAN, whole hole": "533.9 (1.23), 537.8 (0.73), 541.6 (0.49), 544.9 (0.48)", "r²SCAN, half a hole": "534.6 (1.39), 537.6 (0.98), 541.6 (0.58), 547.1 (0.59)", "LAK, whole hole": "533.6 (1.18), 537.8 (0.68), 541.6 (0.47), 544.9 (0.48), 547.4 (0.50)"}, "edge_eV": {"r²SCAN, whole hole": 532.14, "r²SCAN, half a hole": 532.05, "LAK, whole hole": 532.07}, "mean_energy_eV": {"r²SCAN, whole hole": 538.77, "r²SCAN, half a hole": 539.0, "LAK, whole hole": 538.75}}, "change_from_the_perfect_film_eV": {"edge": {"r²SCAN, whole hole": 0.16, "r²SCAN, half a hole": 0.12, "LAK, whole hole": 0.19}, "mean energy": {"r²SCAN, whole hole": 0.09, "r²SCAN, half a hole": 0.07, "LAK, whole hole": 0.08}}, "run_times": ["r²SCAN ground state, with core levels and field gradients, in VASP, 2 runs (167 to 168 atoms): 745 to 778 s each on 16 vCPUs (AMD EPYC, Intel Xeon).", "r²SCAN single point with a core hole, and its absorption at that density, in VASP, 2 runs (167 to 168 atoms): 1,503 to 2,590 s each on 16 vCPUs (Intel Xeon).", "r²SCAN single point with half a core hole, and its absorption at that density, in VASP, 2 runs (167 to 168 atoms): 2,156 to 2,882 s each on 16 vCPUs (Intel Xeon).", "LAK single point with a core hole, and its absorption at that density, in VASP, 2 runs (167 to 168 atoms): 2,462 to 3,322 s each on 16 vCPUs (AMD EPYC, Intel Xeon).", "LAK ground state, with core levels and field gradients, in VASP, 2 runs (167 to 168 atoms): 734 to 844 s each on 16 vCPUs (AMD EPYC, Intel Xeon)."]}